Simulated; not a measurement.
{"formula": "C13H12Cl2N4OS", "space_group": "P-1", "property": "effective masses", "method": {"name": "r²SCAN+rVV10 without spin–orbit coupling or phonons, as the bare bands' conductivity masses, averaged over each edge's carriers at 300 K", "program": "The DFT code and BoltzTraP2 26.3.1"}, "notes": ["A carrier's mass is the harmonic mean over directions.", "The distance to the next band is the least at one k-point, among the states within 0.1 eV of the edge.", "A density-of-states mass gives the effective density of states at 300 K, and can lie under the conductivity mass where a band isn't parabolic.", "Coordinates of k are in the reciprocal axes of the conventional cell.", "The remaining notes are on the crystal's structure and ground state.", "In a crystal of molecules, the gap in r²SCAN+rVV10 was typically 35 to 45% narrower than by G₀W₀ in our tests."], "structure": {"cell": {"a": 8.157, "b": 8.35, "c": 10.716, "alpha": 93.06, "beta": 105.27, "gamma": 101.51}, "sites": [["C", "2i", 0.0068, 0.3289, 0.1775], ["C", "2i", 0.033, 0.8428, 0.8295], ["C", "2i", 0.0539, 0.9559, 0.342], ["C", "2i", 0.1009, 0.5876, 0.9031], ["C", "2i", 0.0964, 0.0769, 0.2506], ["C", "2i", 0.1872, 0.9292, 0.9195], ["C", "2i", 0.2494, 0.6777, 0.995], ["C", "2i", 0.2429, 0.4337, 0.6041], ["C", "2i", 0.2952, 0.8482, 1.0038], ["C", "2i", 0.3696, 0.7266, 0.7012], ["C", "2i", 0.3554, 0.8962, 0.3435], ["C", "2i", 0.3806, 0.5873, 0.6067], ["C", "2i", 0.4494, 0.8924, 0.6769], ["H", "2i", 0.0692, 0.4546, 0.8964], ["H", "2i", 0.0854, 0.0891, 0.6738], ["H", "2i", 0.1121, 0.0163, 0.4416], ["H", "2i", 0.1246, 0.3955, 0.249], ["H", "2i", 0.1144, 0.4641, 0.5798], ["H", "2i", 0.2332, 0.7268, 0.6924], ["H", "2i", 0.2651, 0.3904, 0.7014], ["H", "2i", 0.341, 0.2636, 0.5413], ["H", "2i", 0.3577, 0.6239, 0.5083], ["H", "2i", 0.4119, 0.9167, 0.0753], ["H", "2i", 0.4305, 0.7069, 0.8015], ["H", "2i", 0.511, 0.5614, 0.6334], ["O", "2i", 0.2365, 0.3074, 0.5086], ["N", "2i", 0.2515, 0.1292, 0.2411], ["N", "2i", 0.3685, 0.0076, 0.6341], ["N", "2i", 0.3757, 0.0537, 0.3089], ["N", "2i", 0.4921, 0.1421, 0.6213], ["S", "2i", 0.1494, 0.7787, 0.3261], ["Cl", "2i", 0.243, 0.1422, 0.9346], ["Cl", "2i", 0.3783, 0.5746, 0.1019]], "relaxed_in": "r²SCAN+rVV10", "starting_structure": "a measured one from the Crystallography Open Database"}, "values": {"electron_mass_mₑ": 8.7, "electron_masses_by_direction_mₑ": {"at 10° from a": 3.9, "at 21° from [01−1]": 17, "at 14° from [011]": 31}, "electron_density_of_states_mass_mₑ": 6.1, "effective_density_of_conduction_states_at_300_K_per_cm3": 3.8e+20, "conduction_bottom_at": "zone-boundary point k = (0, 0.5, 0)", "distance_to_the_next_conduction_band_eV": 0.01, "hole_mass_mₑ": 14, "hole_masses_by_direction_mₑ": {"at 26° from the normal to the ac plane": 8.2, "at 21° from a": 20, "at 20° from [01−1]": 25}, "hole_density_of_states_mass_mₑ": 10, "effective_density_of_valence_states_at_300_K_per_cm3": 8.3e+20, "valence_top_at": "near k = (0.33, 0.29, −0.25)", "distance_to_the_next_valence_band_eV": 0.0}, "ground_state": {"method": "r²SCAN+rVV10", "program": "dft", "energy_above_hull_meV_per_atom": 348, "magnetic_order": "none"}, "notes_on_the_results": {"notes": ["The remaining notes are on the crystal's structure and ground state.", "Its volume ends 7% smaller than in the measured structure from which it began. The calculation leaves out thermal and zero-point expansion."], "on_the_method": {"known_error": "We have no test on crystals of molecules or on bands as narrow as its electrons' and holes', whose masses depend strongly on the functional, and whose real carriers often hop as small polarons."}}, "run_times": {"this_property": ["r²SCAN+rVV10 single point with band energies, 6 runs (66 atoms, 18 k-points): from 6 s (bands at 1 k-point) to 1.8 min (bands at 286 k-points) on 16 vCPUs, summing to 4.9 min.", "BoltzTraP2, band interpolation and Boltzmann transport (66 atoms, 6 bands, 325 irreducible k-points): 3 s on 4 vCPUs (AMD EPYC).", "Together these used 78 vCPU-minutes."]}}